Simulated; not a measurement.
{"formula": "Fe3Ga", "space_group": "I4/mmm", "property": "orbital make-up of the electronic states", "method": {"name": "r²SCAN, with Löwdin's projections of the states", "program": "our DFT code", "known_error": "In our tests on 61 crystals, our DFT code and VASP agreed within 0.05 eV on a centre and 1 point on a share nine times in ten, but another choice of orbitals often changes a share by 10 to 60% of itself, and typically moves a centre by 0.1 eV, or by 0.3 for an early metal's d and 0.7 for a metal's p."}, "notes": ["Our DFT code projects the states on free atoms' orbitals, made orthogonal by Löwdin's method, and our own script averages over energy, so counts and shares are approximate.", "A shell's centre is the mean energy of the middle 80% of its filled states, over all its element's atoms, and its marks are the means around their 10% and 90% points. Its count includes its share of the bonds, so a formally empty shell has one too.", "Energies are from the Fermi level, and states are counted down to −12 eV, or −17 for Ga 4s and Ga 4p. A shell may have gaps between its marks, so its centre is a mean and needn't be a level. Weight in a distant band can pull a mark far out, and the centre too.", "Densities of states are of both spins, and are converged to about 5%, except beside narrow peaks and in dips. Those at the Fermi level are averaged over about 0.1 eV, so beside a steep edge they take in its tail.", "The rest of the states lies in shells that aren't named, such as most elements' outer s, or in no orbital, as between the atoms. Most metals' empty p shells aren't projected on, so their neighbours' counts and shares take in part of that weight.", "The remaining notes are on the crystal's structure and ground state.", "r²SCAN puts the magnetic metals Cr, Fe and Co too low in energy beside many of their compounds, so one that has been made can seem unstable, most of all where that element is among its competing phases.", "r²SCAN can give a metal moments that are too large, or that the real one lacks, and can choose the wrong order."], "values": {"filled_shells": {"Fe 3d": {"electrons_per_atom": 6.8, "centre_eV": -2.62, "lower_mark_eV": -4.6, "upper_mark_eV": -0.9}, "Ga 4s": {"electrons_per_atom": 1.3, "centre_eV": -7.76, "lower_mark_eV": -9.6, "upper_mark_eV": -3.4}, "Ga 4p": {"electrons_per_atom": 2.8, "centre_eV": -3.9, "lower_mark_eV": -6.5, "upper_mark_eV": -1.1}}, "states_at_the_fermi_level_per_eV_per_atom": 0.51, "mean_states_per_eV_per_atom_in_ranges_from_the_fermi_level": {"−1.5 to 0 eV": 0.92, "−0.3 to 0 eV": 0.61, "0 to 0.3 eV": 0.51, "0 to 1.5 eV": 0.59}, "shares_at_the_fermi_level_percent": {"Fe 3d": 76, "Ga 4p": 12, "Ga 4s": 2, "the rest": 10}, "states_at_the_fermi_level_per_eV_per_atom_of_its_element": {"Fe 3d": 0.51, "Ga 4s": 0.05, "Ga 4p": 0.25}}, "structure": {"cell": {"a": 3.822, "c": 6.654}, "sites": [["Fe", "2a", 0, 0, 0], ["Fe", "4d", 0, 0.5, 0.25], ["Ga", "2b", 0, 0, 0.5]], "relaxed_in": "r²SCAN", "starting_structure": "a calculated one from the Open Quantum Materials Database"}, "ground_state": {"method": "r²SCAN", "program": "our DFT code", "energy_above_hull_meV_per_atom": 40, "magnetic_order": "ferromagnetic"}, "notes_on_the_results": {"notes": ["Within 1.5 eV of the Fermi level the density of states, per eV and atom and averaged over about 0.1 eV, is highest (1.61) at −1.40 eV. Within 1.5 eV of the Fermi level it is lowest (0.47) at +0.05 eV.", "The remaining notes are on the crystal's structure and ground state.", "The crystal lies 40 meV per atom above another structure of this formula, a measured one (COD 1525358) in space group Pm-3m."]}, "run_times": {"this_property": ["Our DFT code, r²SCAN single point with density of states (4 atoms, 11×11×11 k-mesh, 20×20×20 k-mesh for the density of states, spin-polarised): 20 s on 16 vCPUs (AMD EPYC)."]}}